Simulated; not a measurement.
{"formula": "BaFe2AmO5", "space_group": "P4/mmm", "property": "magnetic ground state among collinear orders", "method": {"name": "r²SCAN+U (U = 2.5 eV on Fe)", "program": "dft", "known_error": "On oxides and halides with a U in our tests, it told rightly whether a magnet has a net moment or is an antiferromagnet in 158 of 184, missed measured ordered moments by 0.3 μB on average, and gave an order to 10 of 11 that really have none."}, "notes": ["The moments are spins alone, and a site's is that within a sphere whose radius is about 0.4 of its atom's shortest bond.", "A label such as O1 counts that element's sites, in the structure's order.", "The values with spin–orbit coupling rest on a further run, with no atom moved and the spins started along c. All the others leave it out.", "Nearly all the compounds of Am from which the hull is built are copies of like elements' compounds, so a missing competing phase is likelier than usual.", "A partly filled 5f shell has several states in r²SCAN, and a calculation can end in one that is up to 0.1 eV per atom above the lowest, with another gap and another ranking of the magnetic orders. In our tests against measurement, r²SCAN bound trivalent americium too weakly, by about 0.8 eV for each Am atom, and tetravalent by 0.4. So it can make americium divalent where it really isn't.", "The moments on americium are the spins alone, without the orbital moment. In trivalent americium, the usual kind, the orbital moment cancels the spin, so americium may really have no moment.", "The fillings of the 5f orbitals in these states weren't compared, so some of the difference between them may not be a coupling of the spins.", "r²SCAN puts the filled 5f levels of americium too high and the empty ones too low, which can close a gap."], "caution": "Some of these results are doubtful; see the notes after them.", "values": {"magnetic_order": "antiferromagnetic", "kind_of_order_is_decided_in_this_method": true, "net_moment_μB_per_formula_unit": 0.0, "site_moments_μB": {"Fe": [3.66, -3.66], "Am": [5.52, -5.52], "O1": [0.21, -0.21]}, "with_spin_orbit": {"sizes_of_spin_moments_μB": {"Fe": 3.65, "Am": 5.33, "O": {"from": 0.0, "to": 0.21}}}, "without_it_on_the_same_k_points": {"sizes_of_spin_moments_μB": {"Fe": 3.66, "Am": 5.52, "O": {"from": 0.0, "to": 0.21}}}, "list_of_orders": [{"order": "the ground state's order (spins opposed in half of the Am–Fe pairs at 3.34 Å, none of the Fe–Fe pairs at 3.59 Å, all at 3.98 Å and none at 4.02 Å)", "energy_meV_per_magnetic_atom": -106}, {"order": "spins opposed in half of the Am–Fe pairs at 3.34 Å, none of the Fe–Fe pairs at 3.59 Å, all at 3.98 Å and all at 4.02 Å", "energy_meV_per_magnetic_atom": -100}, {"order": "spins opposed in half of the Am–Fe pairs at 3.34 Å, all of the Fe–Fe pairs at 3.59 Å, all at 3.98 Å and none at 4.02 Å", "energy_meV_per_magnetic_atom": -90}, {"order": "Am opposed to Fe (spins opposed in all of the Am–Fe pairs at 3.34 Å, none of the Fe–Fe pairs at 3.59 Å, none at 3.98 Å and none at 4.02 Å)", "energy_meV_per_magnetic_atom": -61}, {"order": "parallel spins", "energy_meV_per_magnetic_atom": 0}]}, "structure": {"cell": {"a": 3.965, "c": 7.608}, "sites": [["Ba", "1a", 0, 0, 0], ["Fe", "2h", 0.5, 0.5, 0.2657], ["Am", "1b", 0, 0, 0.5], ["O", "1c", 0.5, 0.5, 0], ["O", "4i", 0, 0.5, 0.3057]], "relaxed_in": "r²SCAN+U (U = 2.5 eV on Fe)", "starting_structure": "a calculated one, made by putting other elements into a structure from the Materials Project or the Crystallography Open Database, with its cell estimated from like compounds, by learned potentials and a fit to DFT's volumes"}, "ground_state": {"method": "r²SCAN+U", "program": "dft", "energy_above_hull_meV_per_atom": 18}, "notes_on_the_results": {"notes": ["By their coarse meshes of k-points, the list's energies can be several meV off.", "The crystal lies 18 meV per atom above another structure of this formula, one built by analogy with a form of BaNdFe₂O₅, in space group Pmma.", "The lowest calculated mixture of competing phases rests on the fitted energy of Fe, with which that metal's compounds are usually off by 0.1 eV for each of its atoms, and seldom by over 0.3. Alloys and other metal-rich compounds of Fe are left out in r²SCAN+U, and one of them might lower the mixture.", "Spins are opposed in half of the Am–Fe pairs at 3.32 Å and in none of the Fe–Fe pairs at 3.57 Å. The spins form alternating (110) layers, 2.8 Å apart. The pairs that O bridges at over 140° are Fe–O–Fe at 3.97 Å (163°), all opposed; and Fe–O–Fe at 4.04 Å (180°), all parallel.", "This is the lowest state found from 14 collinear starts. The list's distances and energies, per Fe or Am atom, are from rougher runs with fewer k-points, on the structure relaxed from parallel spins. With the two compared states relaxed and with the full k-points, this state lies 109 meV per Fe or Am atom below parallel spins. The list leaves out further states, from −74 up.", "In its magnetic order, a distortion strains the crystal by up to 0.2%, which is averaged out in the structure that is given.", "The electrons with a U may settle in several states, and this is the lowest that a search found in this cell.", "The crystal comes out as a metal with its U, which suits insulators: a U favours moments, and an order of charges or orbitals that would open a gap can be missed.", "Spin–orbit coupling takes the ground state's density of states at the Fermi level from 0.06 to 0.10 per eV per atom."]}}